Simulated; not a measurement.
{"formula": "ZnSnWO6", "space_group": "P-31c", "property": "spin–orbit splittings at the band edges", "method": {"name": "r²SCAN with spin–orbit coupling", "program": "dft", "known_error": "In our tests on 11 semiconductors with no atom heavier than tellurium, r²SCAN's split-off energies were typically 5% under the measured ones (in Carrier and Wei, arXiv:cond-mat/0403409), while its gaps are usually too narrow, and its spin splittings have had only one test against measurement (Sakano et al., arXiv:1205.3005)."}, "notes": ["The bands, and so the gap, were made self-consistent with spin–orbit coupling, with no atom moved.", "The crystal has an inversion, which with time reversal keeps every level twofold, so no band's spins are split.", "Coordinates of k are in the reciprocal axes of the conventional cell.", "The remaining notes are on the crystal's structure and ground state.", "The gap in r²SCAN is typically 20 to 30% too narrow, by our tests."], "values": {"r²SCAN_gap_without_the_coupling_eV": 2.84, "r²SCAN_gap_with_the_coupling_eV": 2.81, "valence_top_at": "Γ", "conduction_bottom_at": "near k = (0.33, 0.33, 0.17)", "valence_spin_splitting_meV": 0, "valence_spin_splitting_coefficient_α_eV_Å": 0, "conduction_spin_splitting_meV": 0, "conduction_spin_splitting_coefficient_α_eV_Å": 0}, "structure": {"cell": {"a": 5.073, "c": 9.018}, "sites": [["Zn", "2c", "1/3", "2/3", 0.25], ["Sn", "2b", 0, 0, 0], ["W", "2d", "2/3", "1/3", 0.25], ["O", "12i", 0.0272, 0.3499, 0.6298]], "relaxed_in": "r²SCAN", "starting_structure": "a calculated one from the Alexandria database"}, "ground_state": {"method": "r²SCAN", "program": "dft", "energy_above_hull_meV_per_atom": 110, "magnetic_order": "none"}, "notes_on_the_results": {"notes": ["Without the coupling, neither edge is a threefold level that lies clear of the other bands, so no split-off energy is given."]}, "run_times": {"this_property": ["r²SCAN+SOC single point with band energies (18 atoms, 48 k-points, with a search for the band edges over many further k-points): 12 s on 16 vCPUs (AMD EPYC)."]}}